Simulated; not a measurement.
{"material": "amorphous SiO₂/largely crystalline HfO₂ with an oxide layer of 75% Tc and 25% Ba", "family": "dipole layers between amorphous silica and largely crystalline hafnia", "design": {"dopant": "Tc", "codopant": "Ba", "share": 25}, "added_cations_1e14_per_cm2": {"Ba": 1.81, "Tc": 5.44}, "method": "Learned potentials made this structure. NEP89 quenched the two films, and PET-MAD relaxed them, and then, with every mass set to 25 u, melted the middle of the stack at 5000 K, held it at 3200 K for 4.5 ps, cooled it to 1400 K in 9 ps and then to 100 K, and relaxed it. r²SCAN at 500 eV (PAW, Γ point, dipole correction) then relaxed it for up to 12 steps, towards 0.12 eV/Å. Atoms tagged 0 stayed where the potentials put them, and those tagged 2 moved as one body. The undoped stacks' and crystalline oxides' values were calculated beforehand in the DFT code, with the same PAW files. A threshold shift is the vacuum step of a blank, which is the same stack with a layer of HfO₂, less this stack's. In trials with Tc alone, no chain of bonds joined the silica to the hafnia in 8 of 11 cells. The shift of such a cell is that of two separate faces with the oxide between them, and not of a bonded gate stack.", "check_against_measurements": "This method missed its check: for six elements, differences between mean shifts were 0.32 V off, where 0.25 was allowed and predicting no change gives 0.44. That supports a large change's direction, and not its size. The other quantities are unchecked. No measured shift was compared for Ba. No measured shift was compared for Tc.", "limits": "There is no silicon channel, gate metal or fixed charge, and the layer was put at the interface by hand. The potentials have no explicit long-range electrostatics. PET-MAD's energies favour large dipoles more than r²SCAN's do, so it probably exaggerates differences between layers. The slab's free faces can set its gap. The melt's height is fixed by an assumed volume for each oxide, which the added thickness mostly repeats.", "note": "This is one small glass. Its step scatters from glass to glass by 0.6 to 1.2 V, depending on the layer, so only the mean of many is a prediction. A state's shares are as the DFT code divides it among the atoms, and another division would give other shares.", "zero_of_the_shifts": "The blank only adds HfO₂ to HfO₂, which should shift nothing, yet its vacuum step lies 0.26 ± 0.05 V from that of the stack with no layer, for an unknown cause. So the zero of these shifts is unsure by about that much, and those from the blank were mostly more negative than the measured ones.", "r2SCAN": {"vacuum_step_hafnia_less_silica_eV": 0.591, "slab_gap_eV": 1.121, "highest_filled_state_shares": {"Si": 0.0, "O": 0.95, "Hf": 0.05, "Tc": 0.0, "Ba": 0.0}, "lowest_empty_state_shares": {"Si": 0.01, "O": 0.5, "Hf": 0.0, "Tc": 0.49, "Ba": 0.0}, "threshold_shift_V": -2.673, "largest_force_left_eV_per_angstrom": 0.54, "dopants": {"Ba": {"effective_coordination_number": 7.12, "oxygen_bond_angstrom": 2.792, "share_of_its_oxygens_on_Si": 0.0, "share_of_its_oxygens_on_Hf": 0.57}, "Tc": {"effective_coordination_number": 3.87, "oxygen_bond_angstrom": 1.715, "share_of_its_oxygens_on_Si": 0.08, "share_of_its_oxygens_on_Hf": 0.25}}, "Si_O_Si_bridges": 47, "oxygens_on_one_Si": 2, "O_O_bonds": 0}, "structure_from_the_learned_potentials": {"cell_angstrom": [10.5, 10.5, 32.0], "elements": "Si Si Si O O Si O Si O O O O O Si O Si O Si O O O Si O O Si O O O O O Si Si Si O Si Si O Si O O O O Si O Si O O O O O Si Si O O O Si Si O O O Si O O Si O O O O O O O O Hf O O O Hf O O O O O O O O O O O Hf Hf O O O O Hf O Hf Hf Hf Hf Hf O O O O Hf O Hf O Hf Hf O O O O Hf O O Hf O Hf Hf Hf O O Hf Hf O Hf Hf O O O O Hf O O O O O O O O O O Tc Tc Tc O O O Tc O O O O O O O O O Ba O O O O O O O O Tc O O Ba Tc", "tags": "1000001001111010101000100000111111001100000110100011111111101111011010001222122122122221111112211121212112121222112111222112211122122121112212211111111111111111111111111111111", "positions_angstrom": [[4.333, 6.264, 12.0], [4.351, 6.326, 8.944], [2.448, 8.462, 8.095], [2.838, 4.144, 6.255], [7.627, 9.33, 5.397], [5.653, 1.527, 7.845], [5.156, 0.774, 9.163], [7.677, 0.293, 6.092], [6.146, 0.677, 6.525], [0.769, 4.214, 12.614], [7.725, 7.448, 12.558], [3.882, 6.406, 10.464], [4.044, 7.686, 12.746], [7.079, 5.138, 6.198], [7.567, 9.737, 11.252], [1.261, 4.443, 6.505], [2.137, 4.212, 10.45], [0.442, 7.311, 6.446], [4.537, 9.331, 10.806], [1.574, 8.473, 6.712], [0.241, 3.421, 5.704], [9.214, 2.897, 6.02], [8.556, 4.942, 12.207], [8.537, 1.519, 5.361], [8.112, 7.9, 6.028], [5.745, 7.101, 8.786], [7.882, 7.853, 7.648], [10.353, 6.924, 7.897], [10.044, 3.784, 10.327], [1.278, 1.291, 12.654], [0.107, 7.553, 9.384], [9.033, 10.022, 10.607], [7.495, 6.083, 11.708], [0.381, 6.185, 10.206], [7.291, 6.694, 8.638], [4.309, 4.074, 6.934], [5.866, 9.394, 13.146], [7.344, 9.012, 12.678], [3.362, 9.729, 8.443], [4.557, 2.524, 7.246], [8.149, 4.062, 5.636], [8.451, 0.153, 7.51], [8.473, 1.536, 8.378], [9.514, 8.632, 9.918], [3.957, 10.416, 9.757], [7.405, 5.312, 7.789], [1.458, 8.428, 9.373], [3.285, 7.091, 8.009], [7.002, 2.208, 8.448], [9.685, 7.836, 5.593], [4.435, 9.224, 12.422], [9.792, 3.895, 11.935], [7.835, 6.402, 10.136], [3.296, 5.232, 12.678], [9.358, 2.42, 12.485], [10.224, 1.093, 12.833], [2.773, 1.195, 12.13], [9.033, 0.916, 9.782], [7.569, 7.769, 16.029], [4.376, 4.826, 8.368], [2.331, 4.086, 12.066], [5.908, 5.757, 11.982], [3.216, 2.736, 12.37], [0.768, 4.662, 9.696], [0.984, 4.418, 8.125], [2.888, 0.843, 10.546], [3.521, 10.475, 12.924], [9.368, 2.627, 7.618], [9.924, 10.298, 11.933], [7.318, 6.586, 5.463], [1.026, 5.926, 5.867], [5.529, 4.662, 6.008], [1.283, 9.898, 22.493], [3.74, 6.395, 24.816], [6.227, 1.149, 26.576], [3.74, 9.895, 24.818], [6.508, 2.888, 22.473], [6.269, 6.396, 24.619], [1.022, 6.391, 24.64], [5.109, 4.678, 22.952], [6.226, 4.646, 26.573], [3.427, 1.141, 26.636], [5.105, 8.139, 22.976], [8.667, 8.143, 26.639], [0.981, 4.642, 26.596], [6.227, 8.152, 26.569], [8.996, 2.888, 24.824], [10.384, 1.09, 22.957], [6.5, 9.872, 22.477], [3.844, 8.111, 21.348], [5.192, 6.451, 20.98], [10.363, 4.671, 22.954], [9.581, 4.844, 19.175], [6.269, 9.902, 24.615], [2.278, 6.392, 26.219], [2.695, 6.398, 21.033], [1.293, 6.391, 22.52], [9.105, 4.605, 21.331], [10.114, 1.14, 25.119], [9.118, 1.165, 21.286], [7.52, 9.893, 26.204], [2.723, 0.855, 16.343], [1.023, 9.893, 24.638], [2.268, 3.31, 17.565], [4.843, 2.563, 16.969], [2.278, 2.891, 26.219], [7.166, 0.699, 17.051], [10.111, 4.64, 25.122], [5.903, 6.432, 17.891], [7.519, 6.393, 26.206], [2.278, 9.892, 26.22], [8.996, 9.891, 24.822], [10.37, 8.167, 22.972], [2.425, 1.119, 22.655], [6.271, 2.891, 24.616], [1.293, 2.88, 22.495], [5.112, 1.103, 22.882], [7.917, 9.79, 20.898], [7.519, 2.889, 26.205], [3.427, 8.142, 26.635], [4.858, 4.645, 25.1], [3.839, 4.64, 21.319], [6.526, 6.38, 22.495], [1.024, 2.886, 24.637], [3.742, 2.894, 24.82], [9.108, 8.119, 21.374], [3.864, 1.191, 21.18], [7.969, 6.396, 21.002], [4.857, 8.146, 25.098], [4.859, 1.145, 25.099], [2.387, 4.631, 22.783], [0.983, 8.144, 26.596], [8.665, 4.639, 26.637], [10.459, 6.455, 20.992], [10.112, 8.143, 25.121], [2.673, 2.926, 20.958], [7.642, 1.115, 22.684], [10.447, 9.896, 20.931], [0.983, 1.144, 26.596], [8.669, 1.139, 26.638], [7.633, 8.143, 22.794], [8.997, 6.392, 24.827], [3.426, 4.644, 26.634], [5.165, 9.749, 20.948], [3.407, 1.115, 19.004], [3.326, 2.006, 17.461], [10.174, 2.104, 15.78], [7.347, 1.726, 18.424], [0.195, 1.354, 17.215], [3.879, 7.939, 18.964], [9.692, 6.269, 16.949], [10.09, 6.395, 18.577], [7.917, 2.92, 20.948], [3.464, 6.271, 16.727], [0.73, 3.316, 15.326], [5.112, 2.946, 21.04], [3.885, 4.912, 19.094], [2.648, 9.824, 20.879], [8.897, 1.226, 19.115], [1.26, 6.745, 18.552], [9.251, 7.894, 19.08], [1.315, 9.698, 18.603], [10.385, 2.859, 21.078], [9.869, 7.275, 14.486], [8.269, 9.521, 13.946], [9.866, 9.252, 16.421], [2.391, 8.163, 22.799], [7.63, 4.623, 22.764], [7.176, 3.374, 18.15], [6.126, 1.124, 19.458], [4.234, 6.359, 18.212], [8.682, 2.819, 16.049], [10.023, 0.846, 14.443], [6.62, 8.943, 18.716], [8.933, 8.423, 15.26]]}, "structure_after_r2SCAN": {"cell_angstrom": [10.5, 10.5, 32.0], "elements": "Si Si Si O O Si O Si O O O O O Si O Si O Si O O O Si O O Si O O O O O Si Si Si O Si Si O Si O O O O Si O Si O O O O O Si Si O O O Si Si O O O Si O O Si O O O O O O O O Hf O O O Hf O O O O O O O O O O O Hf Hf O O O O Hf O Hf Hf Hf Hf Hf O O O O Hf O Hf O Hf Hf O O O O Hf O O Hf O Hf Hf Hf O O Hf Hf O Hf Hf O O O O Hf O O O O O O O O O O Tc Tc Tc O O O Tc O O O O O O O O O Ba O O O O O O O O Tc O O Ba Tc", "tags": "1000001001111010101000100000111111001100000110100011111111101111011010001222122122122221111112211121212112121222112111222112211122122121112212211111111111111111111111111111111", "positions_angstrom": [[4.356, 6.253, 11.99], [4.351, 6.326, 8.944], [2.448, 8.462, 8.095], [2.838, 4.144, 6.255], [7.627, 9.33, 5.397], [5.653, 1.527, 7.845], [5.109, 0.814, 9.168], [7.677, 0.293, 6.092], [6.146, 0.677, 6.525], [0.799, 4.201, 12.595], [7.821, 7.376, 12.545], [3.883, 6.407, 10.459], [4.059, 7.674, 12.722], [7.079, 5.138, 6.198], [7.684, 9.749, 11.428], [1.261, 4.443, 6.505], [2.162, 4.212, 10.436], [0.442, 7.311, 6.446], [4.616, 9.347, 10.811], [1.574, 8.473, 6.712], [0.241, 3.421, 5.704], [9.214, 2.897, 6.02], [8.563, 4.868, 12.166], [8.537, 1.519, 5.361], [8.112, 7.9, 6.028], [5.745, 7.101, 8.786], [7.882, 7.853, 7.648], [10.353, 6.924, 7.897], [10.076, 3.759, 10.311], [1.374, 1.176, 12.904], [0.104, 7.55, 9.393], [9.09, 10.034, 10.67], [7.53, 6.041, 11.69], [0.39, 6.18, 10.204], [7.291, 6.694, 8.638], [4.309, 4.074, 6.934], [5.939, 9.274, 13.193], [7.446, 8.921, 12.8], [3.362, 9.729, 8.443], [4.557, 2.524, 7.246], [8.149, 4.062, 5.636], [8.451, 0.153, 7.51], [8.473, 1.536, 8.378], [9.527, 8.64, 9.941], [3.949, 10.404, 9.78], [7.405, 5.312, 7.789], [1.46, 8.418, 9.369], [3.285, 7.091, 8.009], [7.002, 2.208, 8.448], [9.685, 7.836, 5.593], [4.525, 9.2, 12.432], [9.826, 3.852, 11.923], [7.86, 6.388, 10.118], [3.338, 5.197, 12.656], [9.463, 2.37, 12.47], [10.293, 1.052, 12.936], [2.799, 1.138, 12.2], [9.011, 0.899, 9.789], [7.366, 7.974, 16.591], [4.376, 4.826, 8.368], [2.356, 4.065, 12.051], [5.931, 5.759, 11.947], [3.208, 2.698, 12.327], [0.787, 4.66, 9.698], [0.984, 4.418, 8.125], [2.835, 0.742, 10.611], [3.658, 10.474, 12.952], [9.368, 2.627, 7.618], [10.059, 10.308, 11.938], [7.318, 6.586, 5.463], [1.026, 5.926, 5.867], [5.529, 4.662, 6.008], [0.932, 9.29, 23.054], [3.374, 5.787, 25.346], [5.861, 0.541, 27.105], [3.374, 9.287, 25.348], [6.161, 2.274, 22.986], [5.903, 5.788, 25.148], [0.656, 5.783, 25.169], [4.754, 4.062, 23.446], [5.86, 4.039, 27.102], [3.061, 0.534, 27.166], [4.742, 7.554, 23.48], [8.301, 7.535, 27.168], [0.615, 4.034, 27.125], [5.861, 7.544, 27.098], [8.63, 2.28, 25.354], [10.017, 0.494, 23.488], [6.144, 9.283, 23.018], [3.481, 7.51, 21.862], [4.857, 5.877, 21.481], [10.005, 4.079, 23.46], [9.306, 4.27, 19.709], [5.903, 9.294, 25.144], [1.912, 5.785, 26.749], [2.352, 5.784, 21.565], [0.936, 5.783, 23.045], [8.751, 3.987, 21.84], [9.748, 0.532, 25.648], [8.769, 0.558, 21.835], [7.154, 9.286, 26.733], [2.143, -0.073, 17.09], [0.657, 9.286, 25.168], [2.427, 2.601, 17.818], [4.675, 1.172, 17.058], [1.912, 2.283, 26.748], [7.839, 0.237, 16.986], [9.745, 4.032, 25.651], [5.557, 5.838, 18.371], [7.153, 5.785, 26.735], [1.912, 9.285, 26.749], [8.63, 9.283, 25.352], [10.02, 7.544, 23.514], [2.064, 0.514, 23.219], [5.905, 2.284, 25.146], [0.936, 2.275, 23.032], [4.75, 0.494, 23.42], [7.558, 9.222, 21.427], [7.153, 2.282, 26.735], [3.061, 7.535, 27.165], [4.492, 4.037, 25.629], [3.483, 4.009, 21.83], [6.17, 5.779, 23.009], [0.658, 2.279, 25.166], [3.376, 2.286, 25.35], [8.761, 7.531, 21.927], [3.502, 0.571, 21.748], [7.617, 5.802, 21.511], [4.491, 7.538, 25.627], [4.493, 0.537, 25.628], [2.037, 4.02, 23.296], [0.617, 7.536, 27.126], [8.299, 4.032, 27.166], [10.114, 5.892, 21.492], [9.746, 7.535, 25.651], [2.321, 2.296, 21.483], [7.288, 0.515, 23.228], [10.086, 9.278, 21.523], [0.617, 0.536, 27.126], [8.303, 0.531, 27.167], [7.272, 7.546, 23.313], [8.631, 5.784, 25.356], [3.06, 4.036, 27.164], [4.828, 9.208, 21.444], [3.308, 0.496, 19.514], [3.176, 1.092, 17.856], [10.076, 2.21, 15.786], [7.682, 1.033, 18.5], [-0.286, 1.6, 17.36], [3.536, 7.314, 19.496], [9.191, 5.803, 17.545], [9.72, 5.859, 19.141], [7.584, 2.281, 21.451], [3.099, 5.672, 17.252], [0.973, 3.054, 15.394], [4.789, 2.276, 21.528], [3.553, 4.306, 19.611], [2.283, 9.241, 21.403], [8.973, 0.462, 19.585], [0.885, 6.192, 19.02], [8.933, 7.404, 19.657], [0.805, 9.232, 19.206], [10.046, 2.25, 21.601], [9.236, 6.821, 14.979], [8.309, 9.296, 14.148], [9.999, 8.903, 16.564], [2.041, 7.556, 23.315], [7.273, 4.014, 23.256], [7.574, 2.691, 18.294], [6.236, 0.45, 19.218], [3.89, 5.75, 18.723], [8.767, 3.252, 15.668], [9.91, 0.852, 14.513], [6.233, 8.291, 19.367], [8.731, 8.269, 15.633]]}, "run_times": ["melt and quench of 2 cells with the learned potential PET-MAD, 64 runs (175 atoms): 2,248 to 10,662 s each on 4 vCPUs (AMD EPYC, Intel Xeon).", "r²SCAN relaxation, 127 runs (175 atoms): 218 to 2,602 s each on 16 vCPUs (AMD EPYC, Intel Xeon).", "HSE06 single point, 2 runs (175 atoms): 895 to 1,028 s each on 16 vCPUs (AMD EPYC)."]}